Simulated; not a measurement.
{"series": "IrH(PF3)2* → Ir(PF3)2* + H*, on the clean faces of conductors", "what_changes": "the face", "about": "These values are gathered from the members' own records, and the series may have further members that aren't given here. A pair of members is compared in the methods that have both. The methods disagree on it if two put it in opposite orders, each by more than any stated margin, and it's otherwise too close to tell if one is within that margin. Signs are counted likewise. A percentage is null where the mean size is within the margin. Agreement between methods doesn't show that they're right.", "quantities": [{"quantity": "the reaction's energy, in eV", "methods_and_checks": ["Plane-wave PAW DFT. rev-vdW-DF2 made the structures and vibrations, from starts that learned potentials proposed, and r²SCAN+rVV10, optB88-vdW and RPBE are single points on those structures. optB88-vdW is close kin to rev-vdW-DF2, so their agreement shows little, and RPBE has no dispersion, so it binds large fragments too weakly. A star marks what is adsorbed. Each fragment is alone in its cell on a clean face, where a film that grows is crowded and rough. Energies are electronic, with no zero-point energy unless they say so. Against 9 binding energies of H, O and small molecules on Ru, Rh and Ir, derived from measurements, the mean absolute error was 0.33 eV (29% of the mean size) in rev-vdW-DF2, 0.49 (43%) in r²SCAN+rVV10, 0.33 (29%) in optB88-vdW and 0.29 (25%) in RPBE. In rev-vdW-DF2, all of them were too strong. RPBE's error is mostly that of NH₃ and two alkanes, which it binds too weakly or not at all. In rev-vdW-DF2, 7 differences between them of over 0.2 eV (0.61 on average) were 25% off, and 100% had the right sign. So rev-vdW-DF2 missed our pass mark (0.2 eV and 25%, with differences under 50% off and 85% right in sign). Trends between faces are barely tested. No measured case had a halogen, a precursor or a large ligand, or was on Mo or a compound. In all 26 whole reactions that were checked against tabulated enthalpies (of metal halides, carbonyls and RuO₄), all four methods put the way from the gaseous precursor to the film too far uphill, by a mean 1.6 to 1.9 eV a molecule (47% to 57% of the mean size). Their spread doesn't show this error, and how it's shared among the steps is unknown."], "members": [{"member": "Ir(111)", "rev-vdW-DF2": 0.03, "r²SCAN+rVV10": -0.01, "optB88-vdW": 0.0, "RPBE": 0.07}, {"member": "IrAl(110)", "rev-vdW-DF2": -0.32, "r²SCAN+rVV10": -0.36, "optB88-vdW": -0.35, "RPBE": -0.14}, {"member": "IrSi(011)", "rev-vdW-DF2": -0.13, "r²SCAN+rVV10": -0.07, "optB88-vdW": -0.13, "RPBE": 0.2}], "agreement": {"margin": 0.05, "all methods but RPBE": {"on_each_member's_sign": {"agree": 2, "disagree": 0, "too_close_to_tell": 1}, "on_each_pair's_order": {"agree": 3, "disagree": 0}}, "all methods": {"on_each_member's_sign": {"agree": 1, "disagree": 1, "too_close_to_tell": 1}, "on_each_pair's_order": {"agree": 2, "disagree": 1}}, "r²SCAN+rVV10 against rev-vdW-DF2": {"on_each_member's_sign": {"agree": 2, "disagree": 0, "too_close_to_tell": 1}, "on_each_pair's_order": {"agree": 3, "disagree": 0}, "mean_difference": -0.00667, "mean_absolute_difference_as_percent_of_the_mean_size": 29.2, "mean_absolute_difference_in_changes_between_members_as_percent_of_their_mean_size": 28.6}, "optB88-vdW against rev-vdW-DF2": {"on_each_member's_sign": {"agree": 2, "disagree": 0, "too_close_to_tell": 1}, "on_each_pair's_order": {"agree": 3, "disagree": 0}, "mean_difference": -0.02, "mean_absolute_difference_as_percent_of_the_mean_size": 12.5, "mean_absolute_difference_in_changes_between_members_as_percent_of_their_mean_size": 8.6}, "RPBE against rev-vdW-DF2": {"on_each_member's_sign": {"agree": 1, "disagree": 1, "too_close_to_tell": 1}, "on_each_pair's_order": {"agree": 2, "disagree": 1}, "mean_difference": 0.183, "mean_absolute_difference_as_percent_of_the_mean_size": 114.6, "mean_absolute_difference_in_changes_between_members_as_percent_of_their_mean_size": 82.9}}}, {"quantity": "the barrier, as the rise from the reactants to the highest of them, the top and the products, in eV", "methods_and_checks": ["Plane-wave PAW DFT. rev-vdW-DF2 made the structures and vibrations, from starts that learned potentials proposed, and r²SCAN+rVV10, optB88-vdW and RPBE are single points on those structures. optB88-vdW is close kin to rev-vdW-DF2, so their agreement shows little, and RPBE has no dispersion, so it binds large fragments too weakly. A star marks what is adsorbed. Each fragment is alone in its cell on a clean face, where a film that grows is crowded and rough. Energies are electronic, with no zero-point energy unless they say so. Against 15 barriers of small molecules on Ru, Rh, Ir and NiAl, derived from measurements (three are those of functionals that match molecular beams, one of them RPBE), the mean absolute error was 0.41 eV (46% of the mean size) in rev-vdW-DF2, 0.50 (55%) in r²SCAN+rVV10, 0.35 (39%) in optB88-vdW and 0.16 (18%) in RPBE. On average rev-vdW-DF2 put the 7 from the gas 0.56 eV (77%) too low, the 5 splittings on the surface 0.29 eV (31%) too low and the 3 recombinations 0.28 eV (22%) too high. In rev-vdW-DF2, 29 differences between them of over 0.2 eV (0.87 on average) were 58% off, and 86% had the right sign. So rev-vdW-DF2 missed our pass mark (0.2 eV and 25%, with differences under 50% off and 85% right in sign). RPBE met it. Trends between faces are barely tested. No measured case had a halogen, a precursor or a large ligand, or was on Mo or a silicide. In all 26 whole reactions that were checked against tabulated enthalpies (of metal halides, carbonyls and RuO₄), all four methods put the way from the gaseous precursor to the film too far uphill, by a mean 1.6 to 1.9 eV a molecule (47% to 57% of the mean size). Their spread doesn't show this error, and how it's shared among the steps is unknown."], "members": [{"member": "Ir(111)", "rev-vdW-DF2": 0.15, "r²SCAN+rVV10": 0.15, "optB88-vdW": 0.12, "RPBE": 0.21}, {"member": "IrAl(110)", "rev-vdW-DF2": 0.05, "r²SCAN+rVV10": 0.03, "optB88-vdW": 0.04, "RPBE": 0.16}, {"member": "IrSi(011)", "rev-vdW-DF2": 0.42, "r²SCAN+rVV10": 0.54, "optB88-vdW": 0.42, "RPBE": 0.44}], "agreement": {"margin": 0.05, "all methods but RPBE": {"on_each_member's_sign": {"agree": 2, "disagree": 0, "too_close_to_tell": 1}, "on_each_pair's_order": {"agree": 3, "disagree": 0}}, "all methods": {"on_each_member's_sign": {"agree": 2, "disagree": 0, "too_close_to_tell": 1}, "on_each_pair's_order": {"agree": 2, "disagree": 0, "too_close_to_tell": 1}}, "r²SCAN+rVV10 against rev-vdW-DF2": {"on_each_member's_sign": {"agree": 2, "disagree": 0, "too_close_to_tell": 1}, "on_each_pair's_order": {"agree": 3, "disagree": 0}, "mean_difference": 0.0333, "mean_absolute_difference_as_percent_of_the_mean_size": 22.6, "mean_absolute_difference_in_changes_between_members_as_percent_of_their_mean_size": 37.8}, "optB88-vdW against rev-vdW-DF2": {"on_each_member's_sign": {"agree": 2, "disagree": 0, "too_close_to_tell": 1}, "on_each_pair's_order": {"agree": 3, "disagree": 0}, "mean_difference": -0.0133, "mean_absolute_difference_as_percent_of_the_mean_size": 6.5, "mean_absolute_difference_in_changes_between_members_as_percent_of_their_mean_size": 8.1}, "RPBE against rev-vdW-DF2": {"on_each_member's_sign": {"agree": 2, "disagree": 0, "too_close_to_tell": 1}, "on_each_pair's_order": {"agree": 2, "disagree": 0, "too_close_to_tell": 1}, "mean_difference": 0.0633, "mean_absolute_difference_as_percent_of_the_mean_size": 30.6, "mean_absolute_difference_in_changes_between_members_as_percent_of_their_mean_size": 24.3}}}]}